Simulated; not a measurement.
{"formula": "Sr3CaMn3TiO12", "space_group": "Pma2", "property": "electric field gradients and quadrupole couplings", "method": {"name": "r²SCAN+U (U = 1.7 eV on Mn and 1.4 eV on Ti)", "program": "dft", "known_error": "In our tests on 74 crystals, none a known magnet or with a U, 83 quadrupole couplings lay typically 10% from the measured ones, but small ones can be far off, and in four salts with nearly degenerate d orbitals Fe's Mössbauer splittings were mostly 1.6 to 3 times too large."}, "notes": ["The gradients are for atoms at rest. Vzz is the tensor's principal value of largest size. A coupling is the size of eQVzz/h, for the isotope's tabulated quadrupole moment Q (Stone, IAEA, INDC(NDS)-0833, 2021). A site's number counts its element's sites in the structure's order.", "The gradients are those of the magnetic state, whose order, uneven filling of the orbitals or slight distortion can give a site a gradient or an asymmetry that the structure's symmetry forbids. Where it makes a site's atoms differ, the largest is given. An NQR line leaves out the hyperfine field of that order, which would split it.", "The remaining notes are on the crystal's structure and ground state.", "In our tests on oxides, the gap in r²SCAN with a U missed measured ones by 0.5 eV on average, and was about as often too wide as too narrow.", "r²SCAN+U can choose the wrong magnetic order, or give one to a crystal that really has none."], "structure": {"cell": {"a": 7.605, "b": 7.594, "c": 7.659}, "sites": [["Sr", "2c", 0.25, 0.2474, 0.0007], ["Sr", "2c", 0.25, 0.2471, 0.4941], ["Sr", "2c", 0.25, 0.7518, 0], ["Ca", "2c", 0.25, 0.7543, 0.492], ["Mn", "2a", 0, 0, 0.2487], ["Mn", "2a", 0, 0, 0.7451], ["Mn", "2b", 0, 0.5, 0.2482], ["Ti", "2b", 0, 0.5, 0.7441], ["O", "2a", 0, 0, 0.4965], ["O", "2a", 0, 0, 0.9983], ["O", "2b", 0, 0.5, 0.0017], ["O", "2b", 0, 0.5, 0.4925], ["O", "2c", 0.25, 0.53, 0.7406], ["O", "2c", 0.25, 0.478, 0.2476], ["O", "2c", 0.25, 0.9642, 0.7392], ["O", "2c", 0.25, 1.0204, 0.2483], ["O", "4d", -0.0285, 0.7549, 0.7475], ["O", "4d", 0.0257, 0.7507, 0.254]], "relaxed_in": "r²SCAN+U (U = 1.7 eV on Mn and 1.4 eV on Ti)", "starting_structure": "a calculated one from the Materials Project"}, "values": {"sites": {"Sr1": {"Vzz_1e21_V_per_m2": -1.54, "asymmetry": 0.36, "isotope": "87Sr", "quadrupole_coupling_size_MHz": 11.4, "highest_NQR_line_MHz": 1.87}, "Sr2": {"Vzz_1e21_V_per_m2": -1.62, "asymmetry": 0.25, "isotope": "87Sr", "quadrupole_coupling_size_MHz": 12.0, "highest_NQR_line_MHz": 1.98}, "Sr3": {"Vzz_1e21_V_per_m2": -2.39, "asymmetry": 0.11, "isotope": "87Sr", "quadrupole_coupling_size_MHz": 17.7, "highest_NQR_line_MHz": 2.94}, "Ca": {"Vzz_1e21_V_per_m2": -1.38, "asymmetry": 0.05, "isotope": "43Ca", "quadrupole_coupling_size_MHz": 1.37, "highest_NQR_line_MHz": 0.293}, "Mn1": {"Vzz_1e21_V_per_m2": -0.6, "asymmetry": 0.75, "Vzz_axis": "towards a neighbouring O", "isotope": "55Mn", "quadrupole_coupling_size_MHz": 4.77, "highest_NQR_line_MHz": 1.31}, "Mn2": {"Vzz_1e21_V_per_m2": -4.34, "asymmetry": 0.35, "Vzz_axis": "towards a neighbouring O", "isotope": "55Mn", "quadrupole_coupling_size_MHz": 34.6, "highest_NQR_line_MHz": 10.2}, "Mn3": {"Vzz_1e21_V_per_m2": -3.66, "asymmetry": 0.17, "Vzz_axis": "along c (towards a neighbouring O)", "isotope": "55Mn", "quadrupole_coupling_size_MHz": 29.2, "highest_NQR_line_MHz": 8.71}, "Ti": {"Vzz_1e21_V_per_m2": -3.49, "asymmetry": 0.13, "isotope": "49Ti", "quadrupole_coupling_size_MHz": 20.8, "highest_NQR_line_MHz": 4.46}, "O1": {"Vzz_1e21_V_per_m2": 12.6, "asymmetry": 0.08, "isotope": "17O", "quadrupole_coupling_size_MHz": 7.82, "highest_NQR_line_MHz": 2.34}, "O2": {"Vzz_1e21_V_per_m2": 12.6, "asymmetry": 0.04, "isotope": "17O", "quadrupole_coupling_size_MHz": 7.79, "highest_NQR_line_MHz": 2.34}, "O3": {"Vzz_1e21_V_per_m2": 7.46, "asymmetry": 0.02, "isotope": "17O", "quadrupole_coupling_size_MHz": 4.62, "highest_NQR_line_MHz": 1.39}, "O4": {"Vzz_1e21_V_per_m2": 7.19, "asymmetry": 0.14, "isotope": "17O", "quadrupole_coupling_size_MHz": 4.45, "highest_NQR_line_MHz": 1.33}, "O5": {"Vzz_1e21_V_per_m2": 1.27, "asymmetry": 0.55, "isotope": "17O", "quadrupole_coupling_size_MHz": 0.789, "highest_NQR_line_MHz": 0.225}, "O6": {"Vzz_1e21_V_per_m2": 12.3, "asymmetry": 0.1, "isotope": "17O", "quadrupole_coupling_size_MHz": 7.64, "highest_NQR_line_MHz": 2.29}, "O7": {"Vzz_1e21_V_per_m2": 12.0, "asymmetry": 0.11, "isotope": "17O", "quadrupole_coupling_size_MHz": 7.43, "highest_NQR_line_MHz": 2.22}, "O8": {"Vzz_1e21_V_per_m2": 12.5, "asymmetry": 0.05, "isotope": "17O", "quadrupole_coupling_size_MHz": 7.72, "highest_NQR_line_MHz": 2.32}, "O9": {"Vzz_1e21_V_per_m2": 7.34, "asymmetry": 0.04, "isotope": "17O", "quadrupole_coupling_size_MHz": 4.54, "highest_NQR_line_MHz": 1.36}, "O10": {"Vzz_1e21_V_per_m2": 12.2, "asymmetry": 0.12, "isotope": "17O", "quadrupole_coupling_size_MHz": 7.53, "highest_NQR_line_MHz": 2.25}}}, "ground_state": {"method": "r²SCAN+U", "program": "dft", "energy_above_hull_meV_per_atom": 35, "magnetic_order": "antiferromagnetic"}, "notes_on_the_results": {"notes": ["By Löwdin's projections, Mn1's d orbitals hold 4.98 electrons, and dxy + dx²−y² − (dxz + dyz)/2 − dz² is −0.01, with z along the axis of Vzz; Mn2's d orbitals hold 4.97 electrons, and dxy + dx²−y² − (dxz + dyz)/2 − dz² is −0.04, with z along the axis of Vzz; Mn3's d orbitals hold 4.97 electrons, and dxy + dx²−y² − (dxz + dyz)/2 − dz² is −0.04, with z along the axis of Vzz. These counts move charge from anions to cations, so they compare only between sites with like neighbours, and to about 0.03 electron. A positive imbalance makes Vzz more positive, but uneven p orbitals, which aren't counted, often outweigh it."]}, "run_times": {"this_property": ["r²SCAN+U single point with electric field gradients (40 atoms, 96 k-points, spin-polarised): 1.9 min on 16 vCPUs (AMD EPYC).", "r²SCAN+U single point (40 atoms, 96 k-points, spin-polarised): 5.2 min on 16 vCPUs (Intel Xeon).", "Together these used 1.9 vCPU-hours."]}}